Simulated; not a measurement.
{"formula": "C26H30N8O6S2", "space_group": "P-1", "property": "refractive index and optical absorption", "method": {"name": "r²SCAN+rVV10 by independent particles, moved to HSE06's gap, without excitons, local fields, phonons or spin–orbit coupling", "program": "dft", "known_error": "In our tests on three crystals of molecules or rare-gas atoms the refractive index was 6 to 9% too high, partly because their relaxed cells are denser than the measured ones."}, "notes": ["Local fields, which are strong in a molecule or a molecular ion, would lower the index most along its bonds, and can halve the birefringence, though they hardly changed a carbonate's.", "The onsets rest on HSE06's gap, which is too narrow in such crystals, and leave out excitons, which lower a real edge and so take back much of that error, or reverse it. In our two tests, that gap lay 0.3 and 0.4 eV above the measured edge of absorption.", "Coordinates of k are in the reciprocal axes of the conventional cell.", "The remaining notes are on the crystal's structure and ground state.", "In a crystal of molecules, the gap in r²SCAN+rVV10 was typically 35 to 45% narrower than by G₀W₀ in our tests."], "caution": "Some of these results are doubtful; see the notes after them.", "values": {"refractive_index_at_long_wavelengths": 1.82, "electronic_permittivity": 3.32, "refractive_index_at_589_nm": 1.92, "refractive_index_at_589_nm_by_polarisation": {"at 14° from b": 1.64, "at 27° from a": 1.83, "at 27° from c": 2.23}, "birefringence_at_long_wavelengths": 0.423, "birefringence_at_589_nm": 0.586, "abbe_number": null, "onset_of_direct_absorption_at_1_per_μm_eV": 2.77, "onset_above_band_gap_eV": 0.04, "onset_of_direct_absorption_at_10_per_μm_eV": 3.3, "direct_absorption_at_589_nm_per_μm": 0, "efficiency_of_an_ideal_solar_cell_0.5_μm_thick_by_direct_absorption_percent": 3.8}, "structure": {"cell": {"a": 6.063, "b": 7.168, "c": 15.675, "alpha": 93.27, "beta": 95.19, "gamma": 95.9}, "sites": [["C", "2i", 0.0053, 0.0654, 0.1976], ["C", "2i", 0.0407, 0.9713, 0.9586], ["C", "2i", 0.0574, 0.7548, 0.5822], ["C", "2i", 0.0808, 0.0085, 0.1203], ["C", "2i", 0.159, 0.5781, 0.2141], ["C", "2i", 0.1956, 0.8571, 0.8013], ["C", "2i", 0.1875, 0.517, 0.1305], ["C", "2i", 0.2435, 0.8943, 0.9559], ["C", "2i", 0.3199, 0.8386, 0.8786], ["C", "2i", 0.3377, 0.6767, 0.2649], ["C", "2i", 0.3939, 0.5549, 0.0985], ["C", "2i", 0.4264, 0.3454, 0.8496], ["C", "2i", 0.4546, 0.2858, 0.7664], ["H", "2i", -0.0007, 0.5506, 0.2394], ["H", "2i", 0.0552, 0.0385, 0.5816], ["H", "2i", 0.0511, 0.4401, 0.0892], ["H", "2i", 0.1055, 0.049, 0.257], ["H", "2i", 0.1118, 0.4812, 0.5895], ["H", "2i", 0.2373, 0.9478, 0.1224], ["H", "2i", 0.24, 0.4103, 0.4202], ["H", "2i", 0.2509, 0.1678, 0.4051], ["H", "2i", 0.2565, 0.8128, 0.7413], ["H", "2i", 0.3178, 0.9614, 0.5884], ["H", "2i", 0.2684, 0.3144, 0.8758], ["H", "2i", 0.3283, 0.6265, 0.5551], ["H", "2i", 0.3452, 0.8775, 0.0146], ["H", "2i", 0.317, 0.2084, 0.7259], ["H", "2i", 0.4782, 0.781, 0.8788], ["O", "2i", 0.0672, 0.733, 0.381], ["O", "2i", 0.3924, 0.96, 0.3778], ["O", "2i", 0.4376, 0.6496, 0.4282], ["N", "2i", 0.1496, 0.9299, 0.5772], ["N", "2i", 0.1601, 0.2783, 0.4119], ["N", "2i", 0.1846, 0.6132, 0.5833], ["N", "2i", 0.405, 0.4864, 0.0131], ["S", "2i", 0.3061, 0.7602, 0.3711]], "relaxed_in": "r²SCAN+rVV10", "starting_structure": "a measured one from the Crystallography Open Database"}, "ground_state": {"method": "r²SCAN+rVV10", "program": "dft", "energy_above_hull_meV_per_atom": 179, "magnetic_order": "none"}, "notes_on_the_results": {"notes": ["Every transition is moved up by 0.69 eV, which makes the least direct gap 2.74 eV, as in HSE06. That is also its band gap, to within 0.02 eV.", "The transition across r²SCAN+rVV10's least direct gap, at the zone-boundary point k = (0.5, −0.5, 0), is forbidden or nearly so: its Kane energy 2|p|²/m is under 0.01 eV. The first transition at that point whose mean Kane energy is 1 eV or more lies 0.58 eV higher.", "Some polarisation reaches 1 per μm at 2.75 eV, but from 2.94 to 3.26 eV none does, and only at 3.49 eV do they all. The first polarisation lies at 36° from b and the last at 25° from b, 58° apart. In between, the strongest absorption falls back to 0.00 per μm, at 3.14 eV.", "Up to 10 eV, the mean ε₂, smoothed by 0.1 eV, has peaks of 5.6 at 3.4 eV, 2.7 at 4.4 eV, 2.6 at 5.8 eV and 2.7 at 7.1 eV.", "The mean index rises by 0.1075 from 656 to 486 nm, for an Abbe number of 8.5, which doesn't count, since the crystal absorbs at or near those wavelengths.", "Sunlight (AM1.5G) offers 3.7 mA/cm² above the band gap of 2.73 eV, of which a film 500 nm thick on a mirror, with no reflection at its front, absorbs 1.7. With only the radiative loss of a perfect absorber with that gap, a film's efficiency would be 3.8%.", "A weaker band lies below the main absorption, and the onset at 1 per μm may be either's."]}, "run_times": {"this_property": ["HSE06 single point with band energies (72 atoms, 16 k-points, bands at 4 k-points): 42 s on 32 vCPUs (Intel Xeon).", "r²SCAN+rVV10 single point with independent-particle optics (72 atoms, 30 k-points, 279 bands, k·p interpolation between the k-points): 34 s on 16 vCPUs (AMD EPYC).", "r²SCAN+rVV10 single point with independent-particle optics (72 atoms, 30 k-points, 1 k-point for the optics, 92 empty bands): 51 s on 16 vCPUs (Intel Xeon).", "Together these used 45 vCPU-minutes."]}}